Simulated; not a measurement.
{"fragment": "SiCl3", "formula": "SiCl3", "covered_by": "PF3*, 3 in the cell, or 2.9 a nm²", "face": "δ-Ni₂Si(100)", "about": "Part of a network of reactions for the thermal atomic layer deposition of Ni2Si on itself. The slab was cut from the crystal at rev-vdW-DF2's lattice (a = 5.016, b = 3.715, c = 7.040 Å), and is 6.9 Å thick, with its lowest 44% of atoms held and Ni outermost. In rev-vdW-DF2 it had the lowest surface energy, by only 1 to 3%, of 57 endings of 9 low-index faces that aren't polar, each in its smallest cell, at chemical potentials midway between those of the film's equilibria with its two neighbouring solids. In rev-vdW-DF2's tests of this slab with Cl, CO and an adatom, a finer k-mesh than the energies' moved an energy of adsorption by up to 0.007 eV (0.5%), a wider cell (where the site was the same) by 0.009 eV (0.7%), and more held layers by 0.07 eV (5.0%), where the percentages are of those energies' mean size. The film is taken to be this form of the crystal, though it may grow in another, or be amorphous.", "method": "Plane-wave PAW DFT in our DFT code. rev-vdW-DF2 made the structures and vibrations, from starts that learned potentials proposed, and r²SCAN+rVV10, optB88-vdW and RPBE are single points on those structures. optB88-vdW is close kin to rev-vdW-DF2, so their agreement shows little. RPBE has no dispersion, so it binds large fragments too weakly, to the slab and to each other. A star marks what is adsorbed. Energies are electronic, with no zero-point energy unless they say so. PET-MAD ran with D3 dispersion. The slab is Ni48Si24, with its lowest 32 atoms held, in a cell of 1.05 nm² by 22.5 Å, with a dipole correction. Its k-mesh is 2×2 shifted for structures and 3×3 for energies, which are extrapolated from a Gaussian smearing of 0.2 eV. Each energy had a search for lower electronic states. rev-vdW-DF2's also tested for a magnet, and the other methods have spin only where it found one. In a bond or a structure the slab's atoms are marked (s) and the layer's (l), and z is from the slab's highest atom under the layer alone. Atoms count as bonded within 1.22 times the sum of their covalent radii plus 0.1 Å, and hollows of different stacking aren't told apart. Wavenumbers are with the slab held still, so by the reduced mass the stretch of a bond to one of its atoms is too low, by up to about half where that atom is much the lighter. The layer is held still too, so the stretch of a heavy atom's bond to one of its light atoms can be several times too low. The layer's copies are spectators, and whatever the equation names is added to them. Every structure has that same count, which stay whole on the slab but are arranged anew, and its energy is taken against the layer alone, as its own search arranged it, which needn't be the lowest way. What is added can squeeze the spectators into the rest of a small cell, which can cost more than on a wide face at this coverage. Only a metal atom that is added, bare or in a complex, may bond to spectators, and not if one of its ligands is their like. Any other bond to one counts as another species, and so as another step. Whether such a layer would form, or last at a process's temperature, isn't tested here.", "the_layer_alone_in_rev-vdW-DF2": {"copies_by_their_bonds": {"P to 1 Ni": 3}}, "known_errors": ["Against 9 binding energies of H, O and small molecules on Ru, Rh and Ir, derived from measurements, the mean absolute error was 0.33 eV (29% of the mean size) in rev-vdW-DF2, 0.49 (43%) in r²SCAN+rVV10, 0.33 (29%) in optB88-vdW and 0.29 (25%) in RPBE. In rev-vdW-DF2, all of them were too strong. RPBE's error is mostly that of NH₃ and two alkanes, which it binds too weakly or not at all. In rev-vdW-DF2, 7 differences between them of over 0.2 eV (0.61 on average) were 25% off, and 100% had the right sign. So rev-vdW-DF2 missed our pass mark (0.2 eV and 25%, with differences under 50% off and 85% right in sign). Trends between faces are barely tested. No measured case had a halogen, a precursor or a large ligand, or was on Mo or a compound.", "That check is of clean faces. Among spectators only two values were checked, water's binding among O on Ru and CO's barrier to burning among O on Rh (with 0.44 of a layer, against the measured 0.5), and the mean absolute error was 0.18 eV (20% of the mean size) in rev-vdW-DF2, 0.33 (37%) in r²SCAN+rVV10, 0.18 (21%) in optB88-vdW and 0.27 (30%) in RPBE. These are too few for a pass.", "A lower arrangement may exist. A fragment that is no step's reactant has seldom had such a start.", "Of 161 random states and tops on covered faces, a search twice as long from another seed found one lower by over 0.1 eV for 29 (18%), by 1.12 eV at most, and only a higher one for 25. It found one for 1 of the 2 that had none.", "In 14 random cases with no spin in the narrower cells, VASP's r²SCAN+rVV10 gave the saddles' heights over their two ends within 0.008 eV of this program's on average (1.0% of their mean size), and 0.04 eV at worst."], "search": "The learned potential PET-MAD relaxed 64 starts, and then 32 changes to the lowest. Some were set aside, as it broke up (3 starts); a spectator broke up (2 starts). Another learned potential relaxed the lowest again. DFT relaxed 5 of the proposed structures.", "reaction": "3 HCl(g) + SiH4(g) → SiCl3* + 3.5 H2(g)", "its_energy_eV": {"covered": {"rev-vdW-DF2": -3.86, "r²SCAN+rVV10": -4.21, "optB88-vdW": -4.02, "RPBE": -2.08, "range": "2.13 eV, 60% of their mean size (0.35 eV without RPBE)", "signs": "agree"}, "clean": {"rev-vdW-DF2": -3.96, "r²SCAN+rVV10": -4.23, "optB88-vdW": -4.04, "RPBE": -2.81}}, "rise_from_the_clean_face_eV": {"rev-vdW-DF2": 0.1, "r²SCAN+rVV10": 0.02, "optB88-vdW": 0.02, "RPBE": 0.72, "range": "0.70 eV, 326% of their mean size (0.08 eV without RPBE)", "signs": "too near zero to tell"}, "in_rev-vdW-DF2": {"bonded": "Cl to 1 Ni; Si to 1 Ni", "bonded_on_the_clean_face": "Si to 2 Ni; Cl to 1 Ni", "bonds_to_the_slab_Å": {"Cl1–Ni(s)": [2.31], "Si2–Ni(s)": [2.18]}, "own_bonds_Å": {"Cl1–Si2": 2.19, "Si2–Cl3": 2.06, "Si2–Cl4": 2.06}, "bader_charge_e": -0.01, "bader_charges_e": {"Cl1": -0.64, "Si2": 2.05, "Cl3": -0.71, "Cl4": -0.71}, "work_function_eV": {"the_layer_alone": 5.45, "with_it": 5.58}, "wavenumbers_cm-1": "39 85 95 106 107 171 180 197 270 384 506 533", "to_the_nearest_spectators_Å": ["Cl4–F(l) 2.96", "Cl3–F(l) 2.97", "Cl4–F(l) 3.74"], "structure_Å": "Cl1 0.00 0.00 2.27; Si2 1.42 1.51 1.56; Cl3 0.77 3.21 2.52; Cl4 3.16 0.94 2.52; Ni(s) -0.26 -0.28 0.00; Ni(s) 1.48 1.56 -0.63; F(l) 5.79 2.28 2.75; F(l) 1.97 5.91 2.75; F(l) 4.22 4.46 3.21"}, "run_times": ["a search for a fragment's layers with the learned potential PET-MAD (120 atoms): 4,139 s on 16 vCPUs (AMD EPYC).", "anneals by molecular dynamics, and relaxations with a learned potential, and not DFT (84 atoms): 119 s on one shared H100.", "relaxations with a learned potential, and not DFT, 2 runs (84 to 88 atoms): 1 s each on one shared H100.", "rev-vdW-DF2 relaxation of a slab in our DFT code, 9 runs (84 to 88 atoms): 74 to 243 s each on 16 vCPUs (AMD EPYC, Intel Xeon).", "rev-vdW-DF2 single point on a slab in our DFT code, with a search for lower electronic states, 4 runs (84 to 88 atoms): 38 to 594 s each on 16 vCPUs (AMD EPYC, Intel Xeon).", "a search for a fragment's poses with the learned potential PET-MAD (76 atoms): 375 s on 16 vCPUs (Intel Xeon).", "a search for a fragment's poses among spectators with the learned potential PET-MAD (88 atoms): 647 s on 16 vCPUs (Intel Xeon).", "r²SCAN+rVV10 single point on a slab in our DFT code, with a search for lower electronic states, 2 runs (84 to 88 atoms): 178 to 272 s each on 16 vCPUs (AMD EPYC, Intel Xeon).", "optB88-vdW single point on a slab in our DFT code, with a search for lower electronic states, 2 runs (84 to 88 atoms): 41 to 66 s each on 16 vCPUs (AMD EPYC).", "RPBE single point on a slab in our DFT code, with a search for lower electronic states, 2 runs (84 to 88 atoms): 46 to 55 s each on 16 vCPUs (AMD EPYC, Intel Xeon).", "rev-vdW-DF2 force constants of an adsorbate by finite differences in our DFT code (88 atoms): 475 s on 16 vCPUs (Intel Xeon)."]}